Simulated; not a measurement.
{"series": "CNC(CH3)NC* + O* → CNC(CH2)NC* + OH*, on the clean faces of conductors", "what_changes": "the face", "about": "These values are gathered from the members' own records, and the series may have further members that aren't given here. A pair of members is compared in the methods that have both. The methods disagree on it if two put it in opposite orders, each by more than any stated margin, and it's otherwise too close to tell if one is within that margin. Signs are counted likewise. A percentage is null where the mean size is within the margin. Agreement between methods doesn't show that they're right.", "quantities": [{"quantity": "the reaction's energy, in eV", "methods_and_checks": ["Plane-wave PAW DFT. rev-vdW-DF2 made the structures and vibrations, from starts that learned potentials proposed, and r²SCAN+rVV10, optB88-vdW and RPBE are single points on those structures. optB88-vdW is close kin to rev-vdW-DF2, so their agreement shows little, and RPBE has no dispersion, so it binds large fragments too weakly. A star marks what is adsorbed. Each fragment is alone in its cell on a clean face, where a film that grows is crowded and rough. Energies are electronic, with no zero-point energy unless they say so. Against 9 binding energies of H, O and small molecules on Ru, Rh and Ir, derived from measurements, the mean absolute error was 0.33 eV (29% of the mean size) in rev-vdW-DF2, 0.49 (43%) in r²SCAN+rVV10, 0.33 (29%) in optB88-vdW and 0.29 (25%) in RPBE. In rev-vdW-DF2, all of them were too strong. RPBE's error is mostly that of NH₃ and two alkanes, which it binds too weakly or not at all. In rev-vdW-DF2, 7 differences between them of over 0.2 eV (0.61 on average) were 25% off, and 100% had the right sign. So rev-vdW-DF2 missed our pass mark (0.2 eV and 25%, with differences under 50% off and 85% right in sign). Trends between faces are barely tested. No measured case had a halogen, a precursor or a large ligand, or was on Mo or a compound."], "members": [{"member": "Co(0001)", "rev-vdW-DF2": 0.92, "r²SCAN+rVV10": 0.73, "optB88-vdW": 0.93, "RPBE": 0.98}, {"member": "Ni(111)", "rev-vdW-DF2": 0.86, "r²SCAN+rVV10": 0.67, "optB88-vdW": 0.84, "RPBE": 0.94}, {"member": "Rh(111)", "rev-vdW-DF2": 1.05, "r²SCAN+rVV10": 1.05, "optB88-vdW": 1.04, "RPBE": 1.17}, {"member": "Ru(0001)", "rev-vdW-DF2": 0.78, "r²SCAN+rVV10": 0.64, "optB88-vdW": 0.94, "RPBE": 1.36}], "agreement": {"margin": 0.05, "all methods but RPBE": {"on_each_member's_sign": {"agree": 4, "disagree": 0}, "on_each_pair's_order": {"agree": 4, "disagree": 1, "too_close_to_tell": 1}}, "all methods": {"on_each_member's_sign": {"agree": 4, "disagree": 0}, "on_each_pair's_order": {"agree": 2, "disagree": 3, "too_close_to_tell": 1}}, "r²SCAN+rVV10 against rev-vdW-DF2": {"on_each_member's_sign": {"agree": 4, "disagree": 0}, "on_each_pair's_order": {"agree": 5, "disagree": 0, "too_close_to_tell": 1}, "mean_difference": -0.13, "mean_absolute_difference_as_percent_of_the_mean_size": 14.4, "mean_absolute_difference_in_changes_between_members_as_percent_of_their_mean_size": 71.3}, "optB88-vdW against rev-vdW-DF2": {"on_each_member's_sign": {"agree": 4, "disagree": 0}, "on_each_pair's_order": {"agree": 4, "disagree": 1, "too_close_to_tell": 1}, "mean_difference": 0.035, "mean_absolute_difference_as_percent_of_the_mean_size": 5.5, "mean_absolute_difference_in_changes_between_members_as_percent_of_their_mean_size": 64.4}, "RPBE against rev-vdW-DF2": {"on_each_member's_sign": {"agree": 4, "disagree": 0}, "on_each_pair's_order": {"agree": 2, "disagree": 3, "too_close_to_tell": 1}, "mean_difference": 0.21, "mean_absolute_difference_as_percent_of_the_mean_size": 23.3, "mean_absolute_difference_in_changes_between_members_as_percent_of_their_mean_size": 183.9}}}, {"quantity": "the barrier, as the rise from the reactants to the highest of them, the top and the products, in eV", "methods_and_checks": ["Plane-wave PAW DFT. rev-vdW-DF2 made the structures and vibrations, from starts that learned potentials proposed, and r²SCAN+rVV10, optB88-vdW and RPBE are single points on those structures. optB88-vdW is close kin to rev-vdW-DF2, so their agreement shows little, and RPBE has no dispersion, so it binds large fragments too weakly. A star marks what is adsorbed. Each fragment is alone in its cell on a clean face, where a film that grows is crowded and rough. Energies are electronic, with no zero-point energy unless they say so. Against 15 barriers of small molecules on Ru, Rh, Ir and NiAl, derived from measurements (three are those of functionals that match molecular beams, one of them RPBE), the mean absolute error was 0.41 eV (46% of the mean size) in rev-vdW-DF2, 0.50 (55%) in r²SCAN+rVV10, 0.35 (39%) in optB88-vdW and 0.16 (18%) in RPBE. On average rev-vdW-DF2 put the 7 from the gas 0.56 eV (77%) too low, the 5 splittings on the surface 0.29 eV (31%) too low and the 3 recombinations 0.28 eV (22%) too high. In rev-vdW-DF2, 29 differences between them of over 0.2 eV (0.87 on average) were 58% off, and 86% had the right sign. So rev-vdW-DF2 missed our pass mark (0.2 eV and 25%, with differences under 50% off and 85% right in sign). RPBE met it. Trends between faces are barely tested. No measured case had a halogen, a precursor or a large ligand, or was on Mo or a silicide."], "members": [{"member": "Co(0001)", "rev-vdW-DF2": 1.32, "r²SCAN+rVV10": 1.26, "optB88-vdW": 1.39, "RPBE": 1.77}, {"member": "Ni(111)", "rev-vdW-DF2": 1.38, "r²SCAN+rVV10": 1.25, "optB88-vdW": 1.4, "RPBE": 1.68}, {"member": "Rh(111)", "rev-vdW-DF2": 1.56, "r²SCAN+rVV10": 1.56, "optB88-vdW": 1.59, "RPBE": 1.88}, {"member": "Ru(0001)", "rev-vdW-DF2": 1.43, "r²SCAN+rVV10": 1.42, "optB88-vdW": 1.53, "RPBE": 1.85}], "agreement": {"margin": 0.05, "all methods but RPBE": {"on_each_member's_sign": {"agree": 4, "disagree": 0}, "on_each_pair's_order": {"agree": 4, "disagree": 0, "too_close_to_tell": 2}}, "all methods": {"on_each_member's_sign": {"agree": 4, "disagree": 0}, "on_each_pair's_order": {"agree": 3, "disagree": 1, "too_close_to_tell": 2}}, "r²SCAN+rVV10 against rev-vdW-DF2": {"on_each_member's_sign": {"agree": 4, "disagree": 0}, "on_each_pair's_order": {"agree": 4, "disagree": 0, "too_close_to_tell": 2}, "mean_difference": -0.05, "mean_absolute_difference_as_percent_of_the_mean_size": 3.5, "mean_absolute_difference_in_changes_between_members_as_percent_of_their_mean_size": 57.1}, "optB88-vdW against rev-vdW-DF2": {"on_each_member's_sign": {"agree": 4, "disagree": 0}, "on_each_pair's_order": {"agree": 4, "disagree": 0, "too_close_to_tell": 2}, "mean_difference": 0.055, "mean_absolute_difference_as_percent_of_the_mean_size": 3.9, "mean_absolute_difference_in_changes_between_members_as_percent_of_their_mean_size": 36.4}, "RPBE against rev-vdW-DF2": {"on_each_member's_sign": {"agree": 4, "disagree": 0}, "on_each_pair's_order": {"agree": 3, "disagree": 1, "too_close_to_tell": 2}, "mean_difference": 0.372, "mean_absolute_difference_as_percent_of_the_mean_size": 26.2, "mean_absolute_difference_in_changes_between_members_as_percent_of_their_mean_size": 71.4}}}]}